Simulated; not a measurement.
{"formula": "Ba3In2P4", "space_group": "C2/c", "property": "effective masses", "method": {"name": "r²SCAN+rVV10 without spin–orbit coupling or phonons, as the bare bands' conductivity masses, averaged over each edge's carriers at 300 K", "program": "The DFT code and BoltzTraP2 26.3.1", "known_error": "In our tests against HSE06 with spin–orbit coupling, r²SCAN's mean masses were 8% off for the electrons of 12 semiconductors and 13% off for the holes of nine, which were mostly too light."}, "notes": ["A carrier's mass is the harmonic mean over directions.", "The distance to the next band is the least at one k-point, among the states within 0.1 eV of the edge.", "Coordinates of k are in the reciprocal axes of the conventional cell.", "The remaining notes are on the crystal's structure and ground state.", "The gap in r²SCAN+rVV10 is typically 20 to 30% too narrow, by our tests."], "caution": "The crystal's structure or ground state is in some doubt; see the notes after the results.", "values": {"electron_mass_mₑ": 0.71, "electron_masses_by_direction_mₑ": {"along b": 0.43, "at 12° from c": 0.81, "at 12° from the normal to the bc plane": 1.6}, "electron_density_of_states_mass_mₑ": 1.6, "effective_density_of_conduction_states_at_300_K_per_cm3": 4.9e+19, "conduction_bottom_at": "near k = (0.23, 0, 0.03)", "distance_to_the_next_conduction_band_eV": 0.0, "hole_mass_mₑ": 0.58, "hole_masses_by_direction_mₑ": {"at 3° from c": 0.28, "at 3° from the normal to the bc plane": 0.99, "along b": 1.6}, "hole_density_of_states_mass_mₑ": 0.7, "effective_density_of_valence_states_at_300_K_per_cm3": 1.5e+19, "valence_top_at": "Γ", "distance_to_the_next_valence_band_eV": 0.2}, "structure": {"cell": {"a": 14.012, "b": 10.871, "c": 7.07, "beta": 90.14}, "sites": [["Ba", "4e", 0, 0.0989, 0.25], ["Ba", "8f", 0.1225, 0.3705, 0.5438], ["In", "8f", 0.2037, 0.1224, 0.9158], ["P", "8f", 0.1162, 0.3253, 0.027], ["P", "8f", 0.1581, 0.0854, 0.568]], "relaxed_in": "r²SCAN+rVV10", "starting_structure": "a calculated one from the Materials Project"}, "ground_state": {"method": "r²SCAN+rVV10", "program": "dft", "energy_above_hull_meV_per_atom": 0, "magnetic_order": "none"}, "notes_on_the_results": {"notes": ["The conduction band comes within 0.02 eV of its bottom at Γ too.", "The remaining notes are on the crystal's structure and ground state.", "Learned potentials relaxed some other structures of this formula and put them higher, and DFT didn't calculate them, so one may still be lower."]}, "run_times": {"this_property": ["r²SCAN+rVV10 single point with band energies, 6 runs (18 atoms, 24 k-points): from 10 s (bands at 30 k-points) to 34 s (bands at 320 k-points) on 16 vCPUs (AMD EPYC), summing to 2.5 min.", "r²SCAN+rVV10 single point with band energies (18 atoms, 24 k-points, bands at 1 k-point): 11 s on 4 vCPUs (AMD EPYC).", "BoltzTraP2, band interpolation and Boltzmann transport (18 atoms, 7 bands, 728 irreducible k-points): 11 s on 4 vCPUs (Intel Xeon).", "Together these used 42 vCPU-minutes."]}}